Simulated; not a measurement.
{"formula": "S2I2O11", "space_group": "P2_1/c", "property": "point defect", "of": {"defect": "N on O's site", "site": ["O", "4e", 0.2525, 0.2227, 0.8121]}, "method": {"name": "DD-RSH-CAM supercell at one k-point, with the atoms held where r²SCAN+rVV10 left them after a search in PBEsol, and corrected for its size", "program": "VASP 6.6.1, with our DFT code for the band gap and the permittivities, and pydefect 0.10.1 for the correction", "known_error": "Four deep acceptors' levels were 0.4 to 1.2 eV deeper than measured."}, "notes": ["Only the nearest neighbours are listed, so longer bonds may be left out.", "The remaining notes are on the crystal's structure and ground state.", "The gap in r²SCAN+rVV10 is typically 20 to 30% too narrow, by our tests."], "caution": "Some of these results are doubtful; see the notes after them.", "structure": {"cell": {"a": 9.13, "b": 10.251, "c": 8.742, "beta": 94.48}, "sites": [["S", "4e", 0.1884, 0.1471, 0.2199], ["S", "4e", 0.3051, 0.0948, 0.7215], ["I", "4e", 0.111, 0.6686, 0.8827], ["I", "4e", 0.4187, 0.7149, 0.3822], ["O", "4e", 0.0781, 0.6669, 0.6832], ["O", "4e", 0.0838, 0.1984, 0.096], ["O", "4e", 0.1185, 0.0812, 0.3407], ["O", "4e", 0.1759, 0.027, 0.662], ["O", "4e", 0.2086, 0.6648, 0.4011], ["O", "4e", 0.2525, 0.2227, 0.8121], ["O", "4e", 0.3103, 0.0846, 0.1575], ["O", "4e", 0.3243, 0.6181, 0.8933], ["O", "4e", 0.3878, 0.1464, 0.5947], ["O", "4e", 0.3979, 0.0325, 0.8418], ["O", "4e", 0.4181, 0.7102, 0.1812]], "relaxed_in": "r²SCAN+rVV10", "starting_structure": "a calculated one from the Materials Project"}, "values": {"host_band_gap_eV": 6.1, "stable_charges": [1, 0, -1], "transition_levels": [{"charges": "+1/0", "above_valence_band_eV": 1.73, "below_conduction_band_eV": 4.37}, {"charges": "0/-1", "above_valence_band_eV": 3.24, "below_conduction_band_eV": 2.86}]}, "ground_state": {"method": "r²SCAN+rVV10", "program": "our DFT code", "energy_above_hull_meV_per_atom": 0, "magnetic_order": "none"}, "notes_on_the_results": {"notes": ["Charges from +1 to −1 were calculated, in a supercell of 120 atoms whose images lie 12.1 Å apart. There, at one mean-value k-point, away from Γ, VASP relaxed eleven defect structures with PBEsol, and then, with r²SCAN+rVV10, the best at each charge that the defect held. A relaxation stops, often at its first step in the second functional, once it is predicted to gain under 4 meV more in the first or 8 meV in the second, and that gain is counted. One that runs out of steps may have up to 50 meV left. The size correction (after Kumagai and Oba) uses a static permittivity of 4.0 to 19.0 by axis. Of three sites it is on the one that is lowest at a charge of −1, by 0.69 and 1.21 eV in PBEsol. Its other charges were started only there, and on another site its levels may differ. Of the eleven sites that O has, only three were calculated.", "VASP then ran DD-RSH-CAM on three of the defect's structures and on the perfect cell, with the atoms held. Those are the states that were stable in r²SCAN or might become so, and the hybrid hasn't tested any other charge. The valence-band top is the perfect cell's highest level, moved by r²SCAN's step from its k-point to the true top, and the gap of 6.1 eV is DD-RSH-CAM's by our DFT code. These values leave out spin–orbit coupling, which narrows the ground state's gap by 0.06 eV. DD-RSH-CAM's share of exact exchange falls from 100% at short range to 29% at long range, which is the inverse of the crystal's electronic permittivity, and is half way between at 0.4 Å.", "As the Fermi level rises through the gap, the defect's charge goes from +1 to 0, then −1. (+1/0) lies 1.73 eV above the valence-band top and 4.37 eV below the conduction-band bottom. (0/−1) lies 3.24 eV above the valence-band top and 2.86 eV below the conduction-band bottom.", "Counting from the valence-band top, the study from r²SCAN+rVV10's energies, in HSE06's gap of 4.3 eV, has (+1/0) at 0.75 eV; (0/−1) at 2.03 eV. That puts (+1/0) 3.58 eV and (0/−1) 2.30 eV below HSE06's conduction-band bottom.", "At a charge of −1, it has 2 S at 1.57 Å, where O had 2 S at 1.63 Å. At a charge of 0, with one unpaired electron and 71% of the atoms' spin on one N, it has 2 S at 1.66 Å, where O had 2 S at 1.63 Å. At a charge of +1, it has 2 S at 1.64 to 1.75 Å and 1 O at 1.64 Å, where O had 2 S at 1.63 Å, and lies 0.6 Å off the site.", "At a charge of +1, DD-RSH-CAM leaves a force of 1.8 eV/Å, net of any in the perfect cell, on an atom, so that state might gain up to some tenths of an eV by relaxing.", "In the study in r²SCAN, the last hole at a charge of +1 is bound hardly more deeply, if at all, than one that traps itself in the perfect crystal, which gains 0.92 eV with its self-interaction avoided. So it may belong or pass to the host, and that charge may not be stable. In our tests on nine oxides of Zn, Cd or main-group metals, DD-RSH-CAM's gap was always wider than the measured one, by 0.7 eV on average. So this gap may be too wide, and levels may lie nearer one edge or both than is given."]}, "run_times": {"this_property": ["Our DFT code, r²SCAN DFPT permittivity and Born charges with their ground state (60 atoms, 16 k-points, further k-points of its own for the field's response): 67 s on 16 vCPUs (Intel Xeon).", "Our DFT code, RPA@r²SCAN dielectric matrix at one q-point with its ground state (60 atoms, 1 k-point, 3,403 empty bands, 100 eV screening cutoff): 5.5 min on 16 vCPUs (Intel Xeon).", "Our DFT code, DD-RSH-CAM single point (60 atoms, 8 k-points): 3.8 min on 32 vCPUs (Intel Xeon).", "Our DFT code, DD-RSH-CAM's screened stand-in single point with band energies (60 atoms, 8 k-points, bands at 2 k-points): 4.1 min on 32 vCPUs (Intel Xeon).", "Our DFT code, r²SCAN single point, 2 runs (60 atoms): 17 s (16 k-points) and 23 s (54 k-points) on 16 vCPUs (AMD EPYC).", "Our DFT code, r²SCAN single point with band energies (60 atoms, 16 k-points, bands at 60 k-points): 52 s on 16 vCPUs (AMD EPYC).", "Our DFT code, r²SCAN single point with band energies (60 atoms, 16 k-points, bands at 15 k-points): 1.8 min on 4 vCPUs (Intel Xeon Platinum 8259CL).", "Our DFT code, HSE06 single point with band energies (60 atoms, 8 k-points, bands at 2 k-points): 4.2 min on 32 vCPUs (Intel Xeon).", "Our DFT code, r²SCAN single point with band energies (60 atoms, 36 k-points, bands at 4 k-points): 46 s on 16 vCPUs (Intel Xeon).", "Our DFT code, r²SCAN DFPT Γ-point phonons, permittivity and Born charges with their ground state (60 atoms, 16 k-points, further k-points of its own for the field's response): 11 s on one H100 GPU.", "pydefect, finite-size charge corrections, 12 runs: 2 to 4 s each on 4 vCPUs (AMD EPYC), summing to 29 s.", "Its runs, timed or not, include those on the perfect crystal, and the semilocal search for the defect's structures."]}}